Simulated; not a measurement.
{"formula": "Cu10Sn3", "space_group": "P6_3/m", "property": "relaxed structure and formation energy", "method": {"name": "r²SCAN", "program": "dft", "known_error": "On alloys and other crystals with few anions or none in our tests, it missed measured formation enthalpies by 0.05 eV per atom and volumes by 1.5% on average. Its competing phases and elements may have used one too. Put on one zero, their energies agreed within 0.13 meV per atom in nine of ten, but about one magnetic run in fifty ended in another state."}, "notes": ["A learned potential took the relaxation's first steps, and DFT finished it. No distortion of lower symmetry was looked for, except any that an order of spins or orbitals brings, so the crystal may be unstable against one.", "The values with spin–orbit coupling rest on a further run, with no atom moved. All the others leave it out.", "The hull is built from a list of measured and predicted phases of these elements, in the same method. Most of those were relaxed by a learned potential and then loosely by DFT, which in a few left the potential's cell as it was.", "In our tests the cohesive energies of 22 transition metals missed by 0.4 eV per atom on average, and a compound carries its elements' errors in proportion.", "The states at the Fermi level are averaged over about 0.1 eV.", "A label such as Cu1 counts that element's sites, in the structure's order.", "The formation energy is relative to fcc Cu and grey Sn.", "r²SCAN puts grey tin, the reference for Sn, about 0.1 eV per atom too far below white tin, the metal (against the real difference in Mehl et al., arXiv:2010.07168). So a metal's formation energy can be about 0.1 eV too high for each Sn atom, as our fit to measured intermetallics also finds, with a wide scatter. That changes its energy above the hull only where elemental Sn is a competing phase."], "structure": {"cell": {"a": 7.275, "c": 7.867}, "sites": [["Cu", "2b", 0, 0, 0], ["Cu", "2c", "1/3", "2/3", 0.25], ["Cu", "4f", "1/3", "2/3", 0.5768], ["Cu", "12i", 0.0277, 0.3571, 0.0837], ["Sn", "6h", 0.3173, 0.2948, 0.25]], "relaxed_in": "r²SCAN", "before_relaxation": {"source": "a measured one from the Crystallography Open Database", "space_group": "P6_3", "cell": {"a": 7.33, "c": 7.864}, "sites": [["Cu", "2a", 0, 0, 0], ["Cu", "2b", "1/3", "2/3", 0.0677], ["Cu", "2b", "1/3", "2/3", 0.404], ["Cu", "2b", "1/3", "2/3", 0.7327], ["Cu", "6c", 0.0179, 0.3528, 0.5622], ["Cu", "6c", 0.035, 0.3574, 0.8946], ["Sn", "6c", 0.02, 0.32, 0.2277]]}}, "values": {"formation_energy_eV_per_atom": 0.031, "energy_above_hull_meV_per_atom": 31, "cohesive_energy_eV_per_atom": 3.72, "band_gap_eV": 0.0, "states_at_fermi_level_per_eV_per_atom": 0.22, "unenhanced_sommerfeld_coefficient_mJ_per_K2_per_mol_of_atoms": 0.51, "density_g_per_cm3": 9.13, "volume_Å3_per_atom": 13.87, "magnetic_order": "none", "formation_energy_with_spin_orbit_eV_per_atom": 0.033, "band_gap_with_spin_orbit_eV": 0.0, "states_at_fermi_level_with_spin_orbit_per_eV_per_atom": 0.22, "dimensions_of_bonding": 3, "is_polar": false, "nearest_neighbours_Å": {"Cu–Cu": 2.54, "Cu–Sn": 2.64}, "neighbours": {"Cu1": "6 Cu at 2.59 Å and 6 Sn at 2.97 Å [distorted icosahedron]", "Cu2": "8 Cu (2 at 2.57 and 6 at 2.59 Å) and 3 Sn at 2.65 Å", "Cu3": "8 Cu (3 at 2.54, 4 at 2.57 and 1 at 2.72 Å) and 3 Sn at 2.77 Å", "Cu4": "8 Cu at 2.54 to 2.83 Å and 4 Sn at 2.64 to 2.88 Å [anticuboctahedron]", "Sn": "13 Cu at 2.64 to 2.97 Å"}, "shortest_distances_of_other_pairs_Å": {"Sn–Sn": 3.86}, "lowest_mixture_of_other_formulas": [{"formula": "Cu", "share_of_atoms": 0.769}, {"formula": "Sn", "share_of_atoms": 0.231}], "energy_above_that_mixture_meV_per_atom": 31}, "measured": ["Measured at an unlisted temperature, in space group P6_3: a = 7.330 Å and c = 7.864 Å (Brandon et al., Acta Crystallographica B 31, 774, 1975; COD 2106488). The relaxed volume is 1.5% smaller. The relaxed crystal is more symmetric than the measured one: its cell's shape differs by strains of up to 0.5%, and its atoms are displaced by up to 0.15 Å.", "Measured on Cu20Sn6 (ζ-bronze, P63): density 8.95 g/cm³ (directly measured density).", "Measured: volume 14.02 Å³/atom (diffraction)."], "notes_on_the_results": {"notes": ["The crystal's relaxation began in space group P6_3 with 26 atoms in the primitive cell, and ended within 0.03 Å of the higher symmetry of space group P6_3/m.", "Learned potentials relaxed some other structures of this formula and put them higher, and DFT didn't calculate them. The nearest is in space group P-31m, and is estimated to lie about 195 meV per atom higher.", "The relaxed crystal is itself among the listed phases, one from the Materials Project, and the Materials Project or the COD lists a sample in its space group.", "No lower state came from starting with parallel spins."]}, "run_times": {"relaxation_and_ground_state": ["The learned potential PET-MAD, first guess at the structure, which DFT may not use (26 atoms): 19 s on 4 vCPUs (AMD EPYC).", "r²SCAN single point, 2 runs (26 atoms): 26 s (5×5×5 k-mesh, light settings) and 59 s (48 k-points, spin-polarised) on 4 vCPUs (AMD EPYC).", "r²SCAN single point, 2 runs (26 atoms, 5×5×5 k-mesh, spin-polarised, light settings): 16 to 17 s each on 16 vCPUs (AMD EPYC).", "r²SCAN relaxation, 2 runs (26 atoms): 32 s (5×5×5 k-mesh, 6 steps) and 41 s (7×7×7 k-mesh, 4 steps) on 16 vCPUs (AMD EPYC).", "r²SCAN single point with band energies (26 atoms, 180 k-points, bands at 101 k-points): 40 s on 16 vCPUs (AMD EPYC).", "r²SCAN single point with density of states (26 atoms, 4×4×4 k-mesh, 8×8×8 k-mesh for the density of states): 20 s on 16 vCPUs (AMD EPYC).", "r²SCAN+SOC single point with density of states (26 atoms, 4×4×4 k-mesh, 8×8×8 k-mesh for the density of states): 2.5 min on 16 vCPUs (AMD EPYC).", "Together these used 92 vCPU-minutes."]}}